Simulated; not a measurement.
{"formula": "Ca5Au2Sn", "space_group": "I4/mcm", "property": "Bader charges", "method": {"name": "r²SCAN, with Bader's analysis of the density", "program": "our DFT code", "known_error": "In our tests on over 100 crystals, our DFT code's and VASP's mean charges of an element differed by 0.01 e in the median, and by about 0.3 e at most, in perchlorates, where our DFT code's match a calculation with all the electrons."}, "notes": ["A Bader charge is not an oxidation state: in a salt it's usually smaller, and in an alloy it also counts how the atoms share the space.", "Our own script averages the atoms' charges, and gives any maximum of the density on a bond between two like atoms of a non-metal or metalloid to those atoms.", "Electrons between the atoms, as in an electride, count as an atom's unless the density has a maximum there.", "The values leave out spin–orbit coupling."], "structure": {"cell": {"a": 7.948, "c": 14.763}, "sites": [["Ca", "4c", 0, 0, 0], ["Ca", "16l", 0.1732, 0.6732, 0.1403], ["Au", "8h", 0.3753, 0.8753, 0], ["Sn", "4a", 0, 0, 0.25]], "relaxed_in": "r²SCAN", "starting_structure": "a calculated one from the Alexandria database"}, "values": {"mean_charges_e": {"Ca": 1.32, "Au": -1.94, "Sn": -2.72}, "mean_basin_volumes_Å3": {"Ca": 16.8, "Au": 42.5, "Sn": 64.1}}, "ground_state": {"method": "r²SCAN", "program": "our DFT code", "energy_above_hull_meV_per_atom": 13, "magnetic_order": "none"}, "run_times": {"this_property": ["Our DFT code, r²SCAN single point with Bader charges (16 atoms, 200 k-points): 29 s on 4 vCPUs (AMD EPYC)."]}}